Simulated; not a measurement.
{"formula": "TaSe2", "space_group": "P6_3/mmc", "property": "pair of antisites", "of": {"defect": "Se and Ta on each other's sites", "charge": 0}, "method": {"name": "r²SCAN+rVV10 supercell, relaxed in a fixed cell", "program": "dft", "known_error": "It wasn't checked against measurement; in our tests larger cells changed it by up to 0.52 eV, and may change it by more where the two atoms aren't neighbours or leave their sites."}, "notes": ["An element's sites are numbered in the order in which the structure lists them.", "The values leave out spin–orbit coupling.", "The remaining notes are on the crystal's structure and ground state.", "The magnetic orders were compared without spin–orbit coupling, which is strong on Ta, and can change which is lowest.", "r²SCAN+rVV10 can give a metal moments that are too large, or that the real one lacks, and can choose the wrong order."], "values": {"energy_to_exchange_two_nearby_atoms_eV": null}, "structure": {"cell": {"a": 3.47, "c": 25.371}, "sites": [["Ta", "2a", 0, 0, 0], ["Ta", "2b", 0, 0, 0.25], ["Se", "4f", "1/3", "2/3", 0.0646], ["Se", "4f", "1/3", "2/3", 0.6848]], "relaxed_in": "r²SCAN+rVV10", "starting_structure": "a calculated one from the Materials Project"}, "ground_state": {"method": "r²SCAN+rVV10", "program": "dft", "energy_above_hull_meV_per_atom": 9, "magnetic_order": "antiferromagnetic"}, "notes_on_the_results": {"notes": ["Its energy isn't settled. The crystal itself has a lower form, into which the defect lets it relax. With both atoms back on their own sites, the supercell of 144 atoms relaxes to 4 meV per atom under the crystal, or 0.53 eV in all. There Ta has moved furthest, by 0.23 Å, and to within 0.1 Å the space group is P1. In a metal, so small a gain may come from the sampling of k-points. It changes the moments of atoms over 5.0 Å away by up to 0.4 μB, so the supercell has left the crystal's magnetic state. A pair that lies 0.35 eV above the cheapest fails a check. The crystal itself has a lower form, into which the defect lets it relax. With both atoms back on their own sites, the supercell of 144 atoms relaxes to 4 meV per atom under the crystal, or 0.53 eV in all. There Ta has moved furthest, by 0.23 Å, and to within 0.1 Å the space group is P2_1. In a metal, so small a gain may come from the sampling of k-points. In a supercell of 144 atoms that repeats every 10.4 Å, the calculation gave 6.34 eV for the exchange of Se2–Ta2 (5.55 Å). The swap is set against the supercell relaxed without it, which lies 0.53 eV under the undistorted crystal. The cell's net moment changed by 1.66 μB. A lone swap's energy in this crystal may be very different, so nothing here counts as a value. A learned potential (PET-OMat) gave DFT its first guess. Se1–Ta1 (2.59 Å), another Se1–Ta1 (2.59 Å), Se2–Ta2 (2.60 Å), another Se2–Ta2 (2.60 Å), Se2–Ta2 (2.59 Å) and a third Se2–Ta2 (2.60 Å) don't count, since on relaxing one of the two atoms goes back to its own site. But the exchange of Se1–Ta1 (2.59 Å) then leaves another defect, with an atom of Ta 3.0 Å from the nearest Ta site. That takes only about 2.7 eV, on the relaxation's k-points and with no further check, so the crystal may disorder more easily than its swap suggests.", "The remaining notes are on the crystal's structure and ground state.", "The crystal lies 9 meV per atom above another structure of this formula, a measured one (COD 2310532) in space group P6_3/mmc too but with its atoms arranged differently."]}, "run_times": {"this_property": ["Choice of a supercell, 2 runs: 2 s each on 16 vCPUs (AMD EPYC).", "The learned potential PET-OMat, relaxations of a supercell with an antisite pair, 2 runs (144 atoms): 2.7 min (12 defect positions) and 3.0 min (6 defect positions) on 16 vCPUs (AMD EPYC).", "r²SCAN+rVV10 relaxation in a fixed cell, 20 runs (144 atoms, 8 k-points, spin-polarised): from 14 min (6 steps) to 50 min (22 steps) on 16 vCPUs (AMD EPYC), summing to 8.3 h.", "r²SCAN+rVV10 single point, 36 runs (spin-polarised): from 46 s (48 atoms, 24 k-points) to 19 min (144 atoms, 8 k-points) on 16 vCPUs (AMD EPYC), summing to 5.0 h.", "r²SCAN+rVV10 single point, 5 runs (144 atoms, 48 k-points, spin-polarised): 23 to 38 min each on 32 vCPUs (Intel Xeon), summing to 2.4 h.", "Together these used 290 vCPU-hours.", "Its runs, timed or not, include those on the perfect crystal."]}}